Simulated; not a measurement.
{"formula": "Na2TiSi4O11·2H2O", "space_group": "P42_12", "property": "orbital make-up of the electronic states", "method": {"name": "r²SCAN, with Löwdin's projections of the states", "program": "our DFT code", "known_error": "In our tests on 61 crystals, our DFT code and VASP agreed within 0.05 eV on a centre and 1 point on a share nine times in ten, but another choice of orbitals often changes a share by 10 to 60% of itself, and typically moves a centre by 0.1 eV, or by 0.3 for an early metal's d and 0.7 for a metal's p."}, "notes": ["Our DFT code projects the states on free atoms' orbitals, made orthogonal by Löwdin's method, and our own script averages over energy, so counts and shares are approximate.", "A shell's centre is the mean energy of the middle 80% of its filled states, over all its element's atoms, and its marks are the means around their 10% and 90% points. Its count includes its share of the bonds, so a formally empty shell has one too.", "What a shell has below the lowest energy that is counted, as in the 2s bands of N, O and F, is left out, so its count can be short.", "Energies are from the valence-band top, and states are counted down to −12 eV. A shell may have gaps between its marks, so its centre is a mean and needn't be a level. Weight in a distant band can pull a mark far out, and the centre too.", "The shares of the highest filled and the lowest empty state are means over any states that are degenerate with them. Those within 0.3 eV can differ, since a flatter band nearby can outweigh that state.", "The rest of the states lies in shells that aren't named, such as most elements' outer s, or in no orbital, as between the atoms. Most metals' empty p shells aren't projected on, so their neighbours' counts and shares take in part of that weight.", "The remaining notes are on the crystal's structure and ground state.", "A real form can lie above another if it is made at high pressure or temperature. DFT can also misrank two forms, as r²SCAN puts rutile above anatase, and hcp Co above bcc.", "In a wide-gap oxide of Ti, V, Nb, Ta, Mo or W, the gap in r²SCAN is typically 0 to 15% below the measured edge of absorption, by our tests."], "values": {"filled_shells": {"Ti 3d": {"electrons_per_atom": 2.0, "centre_eV": -2.2, "lower_mark_eV": -4.4, "upper_mark_eV": -0.9}, "H 1s": {"electrons_per_atom": 0.4, "centre_eV": -6.43, "lower_mark_eV": -7.1, "upper_mark_eV": -3.2}, "Si 3p": {"electrons_per_atom": 0.9, "centre_eV": -4.61, "lower_mark_eV": -7.2, "upper_mark_eV": -1.7}, "O 2p": {"electrons_per_atom": 5.1, "centre_eV": -2.57, "lower_mark_eV": -6.7, "upper_mark_eV": -0.4}}, "shares_within_0.3_eV_of_the_valence_band_top_percent": {"O 2p": 96, "Si 3p": 1, "the rest": 2}, "shares_within_0.3_eV_of_the_conduction_band_bottom_percent": {"Ti 3d": 84, "O 2p": 10, "Si 3p": 3, "the rest": 3}, "shares_of_the_highest_filled_state_percent": {"O 2p": 97, "Si 3p": 1, "Ti 3d": 1, "the rest": 1}, "shares_of_the_lowest_empty_state_percent": {"Ti 3d": 84, "O 2p": 10, "Si 3p": 3, "the rest": 3}}, "structure": {"cell": {"a": 7.354, "c": 10.679}, "sites": [["Na", "4d", 0, 0, 0.1672], ["Ti", "2c", 0, 0.5, 0.218], ["H", "8g", 0.1284, 0.2791, 0.0128], ["Si", "8g", 0.1792, 0.7424, 0.6458], ["O", "2c", 0, 0.5, 0.0572], ["O", "4e", 0.1493, 0.1493, 0], ["O", "4f", 0.2868, 0.2868, 0.5], ["O", "8g", 0.0383, 0.2481, 0.675], ["O", "8g", 0.1131, 0.7311, 0.2619]], "relaxed_in": "r²SCAN", "starting_structure": "a measured one from the Crystallography Open Database"}, "ground_state": {"method": "r²SCAN", "program": "our DFT code", "energy_above_hull_meV_per_atom": 11, "magnetic_order": "none"}, "notes_on_the_results": {"notes": ["The remaining notes are on the crystal's structure and ground state.", "The crystal lies 11 meV per atom above another structure of this formula, a measured one (COD 9001637) in space group P2_1/c."]}, "run_times": {"this_property": ["Our DFT code, r²SCAN single point with density of states (48 atoms, 48 k-points, 384-point k-mesh for the density of states): 88 s on 16 vCPUs (AMD EPYC)."]}}